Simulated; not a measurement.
{"formula": "BaGaSiH", "space_group": "P3m1", "property": "spin–orbit splittings at the band edges", "method": {"name": "r²SCAN with spin–orbit coupling", "program": "dft", "known_error": "In our tests on 11 semiconductors with no atom heavier than tellurium, r²SCAN's split-off energies were typically 5% under the measured ones (in Carrier and Wei, arXiv:cond-mat/0403409), while its gaps are usually too narrow, and its spin splittings have had only one test against measurement (Sakano et al., arXiv:1205.3005)."}, "notes": ["The bands, and so the gap, were made self-consistent with spin–orbit coupling, with no atom moved.", "Coordinates of k are in the reciprocal axes of the conventional cell."], "values": {"r²SCAN_gap_without_the_coupling_eV": 0.77, "r²SCAN_gap_with_the_coupling_eV": 0.76, "valence_top_at": "near k = (0.02, 0.01, 0.5)", "conduction_bottom_at": "near k = (0.5, 0.01, 0)", "valence_spin_splitting_meV": 9, "conduction_spin_splitting_meV": 5, "conduction_spin_splitting_coefficient_α_eV_Å": 0.31}, "structure": {"cell": {"a": 4.272, "c": 5.256}, "sites": [["Ba", "1a", 0, 0, 0], ["Ga", "1b", "1/3", "2/3", 0.4581], ["Si", "1c", "2/3", "1/3", 0.5433], ["H", "1b", "1/3", "2/3", 0.1291]], "relaxed_in": "r²SCAN", "starting_structure": "a calculated one from the Materials Project"}, "ground_state": {"method": "r²SCAN", "program": "dft", "energy_above_hull_meV_per_atom": 0, "magnetic_order": "none"}, "notes_on_the_results": {"notes": ["Without the coupling, neither edge is a threefold level that lies clear of the other bands, so no split-off energy is given.", "Spins at the valence edge: the band's two branches lie 9.3 meV apart. The edge lies 0.051 Å⁻¹ from A, where time reversal makes them meet, and 33 meV higher than the band there. That is more than the splitting, so the edge has been moved by something else, and no linear coefficient describes it. Close to A the band's branches part by 2αk, with α of 0.28 eV Å across [0 0 1] and next to nothing along it, which doesn't count as the edge's.", "Spins at the conduction edge: the band's two branches lie 4.7 meV apart. The edge lies 0.008 Å⁻¹ from M, where time reversal makes them meet, and 1.1 meV lower than the band there. Near M they part by 2αk, with a linear coefficient α of 0.31 eV Å along [0 1 0] and next to nothing across it. The spins keep mostly to one axis, roughly along [2 1 −1]. Their component along it makes up 99% of their squared length, with each direction of k weighted by its splitting squared. The points that are equivalent to it, or nearly, have other axes, and over them all the share is 35%. Rashba's pattern makes up 59% of the spins' squared length, with the same weights.", "The remaining notes are on the crystal's structure and ground state.", "At its size, the gap in r²SCAN is typically 20 to 40% too narrow, by our tests, and can be under half the real one."]}, "run_times": {"this_property": ["r²SCAN+SOC single point with band energies (4 atoms, 240 k-points, with a search for the band edges over many further k-points): 9 s on 16 vCPUs (Intel Xeon)."]}}